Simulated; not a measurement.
{"formula": "LiSr2(CN2)Br3", "space_group": "Fd-3m", "property": "band gap", "method": {"name": "HSE06, without phonons or spin–orbit coupling, but for the values that name the coupling", "program": "dft", "known_error": "In our tests on ten ionic halides to which it gave 4 to 6 eV, HSE06 was 1.1 to 2.6 eV narrower than the measured band gap."}, "values": {"band_gap_eV": 5.23, "gap_type": "direct", "valence_top_at": "Γ", "conduction_bottom_at": "Γ", "least_direct_gap_eV": 5.23, "band_gap_with_spin_orbit_eV": 5.23}, "structure": {"origin_choice": 2, "cell": {"a": 14.632}, "sites": [["Li", "16c", 0, 0, 0], ["Sr", "32e", 0.2783, 0.2783, 0.2783], ["C", "16d", 0.5, 0.5, 0.5], ["N", "32e", 0.4517, 0.4517, 0.4517], ["Br", "48f", 0.3211, 0.125, 0.125]], "relaxed_in": "r²SCAN", "starting_structure": "a calculated one from the Materials Project"}, "ground_state": {"method": "r²SCAN", "program": "dft", "energy_above_hull_meV_per_atom": 0, "band_gap_eV": 4.69, "magnetic_order": "none"}, "notes_on_the_results": {"notes": ["The valence bands are as high at L, to within 0.01 eV.", "Spin–orbit coupling doesn't change the gap in r²SCAN on this structure, and so is taken not to change HSE06's."]}, "run_times": {"this_property": ["HSE06 single point with band energies (36 atoms, 2×2×2 k-mesh, bands at 1 k-point): 35 s on 16 vCPUs (AMD EPYC).", "r²SCAN+SOC single point with band energies (36 atoms, 16 k-points, with a search for the band edges over many further k-points): 28 s on 16 vCPUs (AMD EPYC).", "Together these used 17 vCPU-minutes.", "Of these, the runs added for a study of the band edges with spin–orbit coupling (methods run: r²SCAN+SOC) used 7.5 vCPU-minutes.", "A calculation may also rest on runs that weren't added for it."]}}